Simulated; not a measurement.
{"series": "Slip in L1₂ Pt3Co", "what_changes": "the fault or slip", "about": "These values are gathered from the members' own records, and the series may have further members that aren't given here. A pair of members is compared in the methods that have both. The methods disagree on it if two put it in opposite orders, each by more than any stated margin, and it's otherwise too close to tell if one is within that margin. Signs are counted likewise. A percentage is null where the mean size is within the margin. Agreement between methods doesn't show that they're right.", "quantities": [{"quantity": "the highest energy on the straight path, in mJ/m²", "methods_and_checks": ["The energy of slip hasn't been checked against measurements."], "members": [{"member": "slip by 1/2[1 -1 0] on (1 1 1)"}, {"member": "slip by 1/2[1 1 0] on (0 0 1)"}, {"member": "slip by 1/6[1 1 -2] on (1 1 1)"}]}]}